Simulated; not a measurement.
{"formula": "Th2N2Te", "space_group": "I4/mmm", "property": "large polarons", "method": {"name": "r²SCAN, by Fröhlich's model and Feynman's solution of it, from the band masses, the Born charges and the vibrations at Γ", "program": "dft", "known_error": "In our tests on six simple semiconductors and halides, the electrons' coupling lay within 20% of the value that follows from measurements in five (listed by Devreese, arXiv:cond-mat/0004497) and was half of it in CuCl (whose measured phonon we took from memory), and holes, edges of d or f bands and compounds of Pb, Bi or Po weren't tested."}, "notes": ["Spin–orbit coupling is left out. Where an edge is made of the levels of Th or Te, other than s levels, it can change that carrier's mass severalfold, and the other values change with the mass.", "Masses are in electron masses, at the polar phonons' energy from each band edge, and α is the Fröhlich coupling. The model leaves out short-range forces, which can trap a carrier whatever its α.", "Here k is in the reciprocal vectors of the cell that is given.", "The remaining notes are on the crystal's structure and ground state.", "The gap in r²SCAN is typically 20 to 30% too narrow, by our tests.", "With spin–orbit coupling a gap in r²SCAN is usually too narrow, so it needn't be nearer the real one than the gap without."], "values": {"electron_frohlich_coupling": 1.36, "electron_polaron_binding_meV": 52, "electron_polaron_mass_m_e": 0.76, "hole_frohlich_coupling": 1.38, "hole_polaron_binding_meV": 53, "hole_polaron_mass_m_e": 0.67, "mean_longitudinal_polar_phonon_meV": 38}, "structure": {"cell": {"a": 4.103, "c": 13.177}, "sites": [["Th", "4e", 0, 0, 0.3364], ["N", "4d", 0, 0.5, 0.25], ["Te", "2a", 0, 0, 0]], "relaxed_in": "r²SCAN", "starting_structure": "a measured one from the Crystallography Open Database"}, "ground_state": {"method": "r²SCAN", "program": "dft", "energy_above_hull_meV_per_atom": 0, "magnetic_order": "none"}, "notes_on_the_results": {"notes": ["ε∞ is 8.49 and ε₀ is 32.0, and 1/ε∞ − 1/ε₀, as a mean over directions, is 0.0852. The longitudinal polar modes that screen most lie between 10 and 74 meV. One mean stands for them only roughly.", "Electrons, at Γ: the conductivity mass is 0.59, and α uses ⟨√m⟩² = 0.59. Summed over the polar modes, α is 1.36, and with a mean phonon of 38 meV the length √(ħ/2mω) is 13.0 Å. The polaron is bound by 52.1 meV, and its mass is 0.76. Another valley at a point near k = (0.36, 0.36, 1), 0.09 eV further from the gap, is left out.", "Holes, at Γ: the conductivity mass is 0.51, and α uses ⟨√m⟩² = 0.62, over 2 bands. Summed over the polar modes, α is 1.38, and with a mean phonon of 38 meV the length √(ħ/2mω) is 12.8 Å. The polaron is bound by 53.0 meV, and its mass is 0.67. With the band's anisotropy, the coupling is taken to add to the polaron's mass as α = 1.53 would in a round band. By direction and band, the masses run from about 0.15 to 3.4 or more, so one mass stands for them only roughly."]}, "run_times": {"this_property": ["r²SCAN DFPT Γ-point phonons, permittivity and Born charges with their ground state (5 atoms, 147 k-points, further k-points of its own for the field's response): 43 s on 4 vCPUs (AMD EPYC).", "r²SCAN single point with band energies, 4 runs (5 atoms, 100 k-points): from 5 s (bands at 7 k-points) to 7 s (bands at 49 k-points) on 4 vCPUs (AMD EPYC), summing to 23 s.", "Together these used 4.4 vCPU-minutes."]}}